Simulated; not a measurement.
{"formula": "CuIn5Se4S4", "space_group": "P-42m", "property": "Seebeck coefficient against doping and temperature", "of": {"carriers": "electrons"}, "method": {"name": "Boltzmann equation at a constant relaxation time, on HSE06's bands with spin–orbit coupling, as our own script fitted them to its levels and r²SCAN's", "program": "The DFT code and BoltzTraP2 26.3.1", "known_error": "In our tests on 16 doped crystals with gaps under 1 eV in r²SCAN, it missed 66 measured coefficients by 20 μV/K in the median, and nine in ten by under 70. Our checks add no k-points between the lines that a note describes, so a value can occasionally be off by several times what they show, above all where many bands cross near an edge, as in a supercell."}, "notes": ["Each mass is that of one parabolic band with as many electrons and the same conductivity or Seebeck coefficient.", "The values without an axis are for grains of all orientations side by side.", "While one sign of carrier conducts, the coefficient depends on how the relaxation time changes with energy, and not on its length. The second set of values has scattering in proportion to the density of states, which in doped crystals missed measurements by more, nearly always falling short, and sometimes had the wrong sign.", "The highest power factor is sought among the dopings of 10¹⁷ to 10²¹ per cm³ that give the coefficient the carriers' own sign, and leave the Fermi level within 0.5 eV of the gap.", "Doping only moves the Fermi level in the static crystal's bands, which is crude at 10²¹ per cm³. Phonon drag and polarons are left out, and whether the crystal can be so doped or so heated isn't calculated.", "The remaining notes are on the crystal's structure and ground state.", "r²SCAN+rVV10 puts Cu's and Ag's filled d levels too high, so such a compound's gap is typically 0.6 to 1.1 eV too narrow, and can close."], "caution": "Some of these results are doubtful; see the notes after them.", "values": {"net_doping_per_cm3": [1e+18, 1e+19, 1e+20, 1e+21], "seebeck_coefficient_microvolt_per_K": {"300 K": [-266, -103, -28, null], "600 K": [-358, -175, -56, null], "900 K": [-415, -226, -83, null]}, "seebeck_coefficient_with_scattering_by_density_of_states_microvolt_per_K": {"300 K": [-219, -65, -7, null], "600 K": [-303, -123, -17, null], "900 K": [-354, -166, -30, null]}, "seebeck_coefficient_by_axis_microvolt_per_K": {"a": {"300 K": [-266, -103, -28, null], "600 K": [-359, -175, -57, null], "900 K": [-416, -227, -85, null]}, "c": {"300 K": [-266, -102, -27, null], "600 K": [-357, -174, -54, null], "900 K": [-413, -224, -79, null]}}, "conductivity_over_relaxation_time_1e18_per_ohm_m_s": {"300 K": [0.16, 1.5, 11, null], "600 K": [0.15, 1.4, 11, null], "900 K": [0.13, 1.3, 10, null]}, "conductivity_over_relaxation_time_by_axis_1e18_per_ohm_m_s": {"a": {"300 K": [0.16, 1.5, 11, null], "600 K": [0.15, 1.4, 11, null], "900 K": [0.14, 1.3, 11, null]}, "c": {"300 K": [0.15, 1.4, 9.6, null], "600 K": [0.13, 1.3, 9.3, null], "900 K": [0.12, 1.2, 8.9, null]}}, "undoped_seebeck_coefficient_microvolt_per_K": {"900 K": -662}, "undoped_seebeck_coefficient_with_scattering_by_density_of_states_microvolt_per_K": {"900 K": -686}, "undoped_seebeck_coefficient_by_axis_microvolt_per_K": {"a": {"900 K": -655}, "c": {"900 K": -678}}, "undoped_conductivity_over_relaxation_time_1e18_per_ohm_m_s": {"900 K": 0.0029}, "undoped_conductivity_over_relaxation_time_by_axis_1e18_per_ohm_m_s": {"a": {"900 K": 0.0031}, "c": {"900 K": 0.0026}}, "undoped_carriers_of_each_sign_per_cm3": {"900 K": 2.1e+16}, "fermi_level_above_the_conduction_band_bottom_eV": {"300 K": [-0.01, 0.09, 0.37, null], "600 K": [-0.08, 0.06, 0.36, null], "900 K": [-0.18, 0.02, 0.34, null]}, "conductivity_mass_in_electron_masses": {"300 K": [0.18, 0.19, 0.26, null], "600 K": [0.19, 0.2, 0.27, null], "900 K": [0.21, 0.22, 0.28, null]}, "seebeck_mass_in_electron_masses": {"300 K": [0.17, 0.17, 0.2, null], "600 K": [0.17, 0.18, 0.2, null], "900 K": [0.18, 0.18, 0.21, null]}, "highest_power_factor_over_relaxation_time_1e10_W_per_m_K2_s": {"300 K": 1.6, "600 K": 4.4, "900 K": 7.9}, "doping_at_that_power_factor_per_cm3": {"300 K": 6e+18, "600 K": 2e+19, "900 K": 4e+19}, "seebeck_coefficient_at_that_power_factor_microvolt_per_K": {"300 K": -135, "600 K": -136, "900 K": -137}, "gap_of_these_bands_eV": 1.34}, "structure": {"cell": {"a": 5.673, "c": 11.212}, "sites": [["Cu", "1a", 0, 0, 0], ["In", "1b", 0.5, 0.5, 0.5], ["In", "4m", 0, 0.5, 0.2256], ["Se", "4n", 0.2243, 0.2243, 0.3782], ["S", "4n", 0.2512, 0.2512, 0.8993]], "relaxed_in": "r²SCAN+rVV10", "starting_structure": "a calculated one, made by putting other elements into a structure from the Materials Project or the Crystallography Open Database and relaxing it with the learned potential PET-OMat"}, "ground_state": {"method": "r²SCAN+rVV10", "program": "dft", "energy_above_hull_meV_per_atom": 32, "magnetic_order": "none"}, "notes_on_the_results": {"notes": ["The bands are r²SCAN's, corrected by a fit to HSE06's own levels at 36 k-points. Near the edges the fit misses a point that is left out of it by about 7 meV, on average.", "The bands have a gap of 1.34 eV, against a gap of 0.61 eV in r²SCAN with spin–orbit coupling.", "Within 0.3 eV of their bottom, the conduction bands have minima at Γ (one valley).", "The sums count the calculated bands' states within 1.2 eV of the band edges, with BoltzTraP2's limit on the Fermi function's argument (fd._FD_XMAX) set to 60. For the second set, our script finds the mean squared velocity at each energy in bins of 0.005 meV, on up to eight randomly shifted k-meshes.", "BoltzTraP2 interpolated the bands from 323 k-points that symmetry leaves distinct, and misses further points near the edges by about 1 meV. The crystal's lattice planes lie up to 11.2 Å apart, so each k-point near a band edge was put on a line of 16 across the zone, at right angles to those planes. As a check, the sums were repeated with lines of half as many, and with a Fourier series that is smoother from one line to the next, each time with other random shifts. That changes the given tables of Seebeck coefficients and conductivities by 1% or less, with a coefficient's size taken as at least 86 μV/K and at most 500.", "The undoped values hang on the gap, and the coefficient above all on the assumption that electrons and holes have the same relaxation time. At 900 K they hold only for a perfect crystal, since a real one's defects can outnumber so few carriers. At 300 and 600 K so few carriers cross the gap that they aren't given.", "A null Seebeck coefficient at one doping is where the Fermi level would lie over 0.5 eV beyond the gap, which wasn't calculated."]}, "run_times": {"this_property": ["r²SCAN single point, 2 runs (14 atoms): 17 s (32 k-points) and 30 s (100 k-points) on 4 vCPUs (AMD EPYC).", "r²SCAN single point with band energies (14 atoms, 64 k-points, bands at 58 k-points): 21 s on 16 vCPUs (AMD EPYC).", "r²SCAN single point with band energies (14 atoms, 64 k-points, bands at 10 k-points): 28 s on 4 vCPUs (AMD EPYC).", "r²SCAN+SOC single point with band energies, 6 runs (14 atoms, 75 k-points): from 16 s (bands at 8 k-points) to 79 s (bands at 70 k-points) on 16 vCPUs, summing to 3.4 min.", "Gaussian-process model of a hybrid's correction to the bands, 3 runs: 1 to 2 s each on 4 vCPUs (AMD EPYC), summing to 5 s.", "HSE06+SOC single point with band energies, 4 runs (14 atoms, 18 k-points, light settings): from 69 s (bands at 6 k-points) to 3.3 min (bands at 9 k-points) on 32 vCPUs, summing to 8.6 min.", "r²SCAN+SOC single point with band energies, 3 runs (14 atoms, 75 k-points, bands at 87 k-points): 81 s to 3.6 min each on 16 vCPUs (Intel Xeon), summing to 7.6 min.", "BoltzTraP2, band interpolation and Boltzmann transport, 3 runs (14 atoms, 16 bands): from 30 s to 37 s (both of those: 323 irreducible k-points) on 4 vCPUs (AMD EPYC), summing to 1.7 min.", "BoltzTraP2, band interpolation and search for valleys (14 atoms, 16 bands, 68 irreducible k-points): 9 s on 4 vCPUs (AMD EPYC).", "Together these used 7.8 vCPU-hours."]}}